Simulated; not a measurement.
{"formula": "In8SbAs7", "space_group": "F-43m", "property": "a calculation that gave no result", "of": {"calculation": "the Boltzmann equation for a metal", "settings": {"spin-orbit": true, "functional": "PBEsol"}}, "method": {"name": "An attempt at harmonic phonons and their coupling to the electrons by linear response in PBEsol, with spin–orbit coupling, and then at the Boltzmann equation", "program": "dft"}, "caution": "The crystal's structure or ground state is in some doubt; see the notes after the results.", "structure": {"cell": {"a": 12.278}, "sites": [["In", "16e", 0.1295, 0.1295, 0.1295], ["In", "16e", 0.6247, 0.6247, 0.6247], ["Sb", "4a", 0, 0, 0], ["As", "4b", 0.5, 0.5, 0.5], ["As", "24g", 0.5005, 0.25, 0.25]], "relaxed_in": "r²SCAN+rVV10", "starting_structure": "an ordered model of a disordered alloy, made by putting other elements into a structure from the Materials Project or the Crystallography Open Database and relaxing it with the learned potential PET-OMat"}, "ground_state": {"method": "r²SCAN+rVV10", "program": "dft", "energy_above_hull_meV_per_atom": 12, "magnetic_order": "none"}, "notes_on_the_results": {"notes": ["It was stopped before it finished.", "The remaining notes are on the crystal's structure and ground state.", "The ground state's bands, in r²SCAN+rVV10, touch or overlap only slightly, and that functional can close a real gap."]}, "run_times": {"this_calculation": ["PBEsol single point, 2 runs (16 atoms): 9 s (3×3×3 k-mesh) and 21 s (6×6×6 k-mesh) on 4 vCPUs (AMD EPYC).", "PBEsol relaxation (16 atoms, 5×5×5 k-mesh, 3 steps): 23 s on 4 vCPUs (AMD EPYC).", "PBEsol+SOC DFPT electron–phonon coupling with its ground state, Boltzmann resistivity and Eliashberg equations, unfinished (16 atoms, 108 k-points, 4-point q-mesh): 20 h on 60 vCPUs (Intel Xeon).", "Together these used 1200 vCPU-hours."]}}